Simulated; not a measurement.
{"material": "amorphous Ta₉₁Hf₉ oxide", "family": "amorphous high-κ oxides", "design": {"base": "Ta", "second": "Hf", "second_percent": 9, "third": null, "third_percent": 0, "fourth": null, "fourth_percent": 0, "nitrogen": 0}, "nominal_atomic_percent": {"Hf": 2.6, "O": 71.06, "Ta": 26.34}, "method": "The learned potential PET-MAD-S 1.6 cooled 6 melts of about 99 atoms (starting temperature 4100 to 4500 K) at 91 to 99 K/ps, with its pressure corrected to DFT's, to 45% of their starting temperature, and then to 300 K in a few ps. r²SCAN+rVV10 then relaxed each glass's atoms and volume at 0 K. Springs kept the hot anions from pairing. So fast a quench leaves more disorder than a real glass has, and the composition may really crystallise or unmix. VASP then calculated the cells in r²SCAN+rVV10 at one k-point, without spin. A cell counts as relaxed if no force is over 0.15 eV/Å. A learned potential proposes how the ions follow a strain or a field, and directions in which it slides are pinned. That can leave one cell's modulus a fifth too high. The moduli are Voigt's averages, an upper bound. Neighbours are counted within 1.32 times the cation's usual distance to its three nearest anions, and their means are over the cations. The mean bond length averages each kind of bond's median. The formation energy is from the elements' crystals and molecules, whose runs had their own cutoff and k-meshes, with no correction. The electrons' responses are plain r²SCAN's. The spectrum is of independent electrons on a finer mesh, with the empty bands raised by HSE06's shift. Tauc's line is fitted where α is 30,000 to 200,000 per cm, and no gap is given where it ends well below the cells' lowest transitions. The index is at 633 nm, from ε∞ in a finite field, with that spectrum's dispersion.", "check_against_measurements": {"summary": "Against measurements on dense films and bulk glasses of oxides and oxynitrides, this method's mean error, and its root-mean-square error in a change, were: density 1% low and 5% (45 cases); Young's modulus 18% low and 21% (29 cases); index 1% high and 3% (34 cases); dielectric constant κ 3% low and 37% (76 cases); Tauc gap 13% low and 23% (31 cases, and 1 with no value). Over amorphous materials of all sorts, they were 1% high and 2% for 50 bond lengths, and 1% high and 13% for 53 coordination numbers. No formation energy or thermal conductivity was compared.", "properties": {"density": {"bar": "met", "least_change_taken_as_resolved": "12%"}, "Young's modulus": {"bar": "missed, with an error in a change of 21% (23% among films), against a bar of 11% and 64% for predicting no change", "least_change_taken_as_resolved": "26%"}, "refractive index": {"bar": "missed, with an error in a change of 4.1% among films, against a bar of 3.5% and 19% for predicting no change", "least_change_taken_as_resolved": "7%"}, "dielectric constant κ": {"bar": "missed, with an error in a change of 37% (45% among films), against a bar of 15% and 90% for predicting no change", "least_change_taken_as_resolved": "57%"}, "Tauc gap": {"bar": "missed, with an error in a change of 23%, against a bar of 9% and 39% for predicting no change", "least_change_taken_as_resolved": "26%"}, "mean bond length": {"bar": "missed, with an error in a change of 2.7% among films, against a bar of 2% and 22% for predicting no change", "least_change_taken_as_resolved": "4%"}, "mean coordination number": {"bar": "missed, with an error in a change of 13% (15% among films), against a bar of 10% and 69% for predicting no change", "least_change_taken_as_resolved": "17%"}}}, "density_g_per_cm3": {"mean": 7.7, "standard_error": 0.123, "cells": 6}, "youngs_modulus_gpa": {"mean": 100.585, "standard_error": 12.872, "cells": 5}, "refractive_index": {"mean": 2.129, "standard_error": 0.025, "cells": 4}, "static_dielectric_constant": {"mean": 20.026, "standard_error": 1.469, "cells": 4}, "tauc_gap_ev": {"mean": 4.674, "standard_error": 0.033, "cells": 4}, "mean_coordination": {"mean": 5.698, "standard_error": 0.093, "cells": 6}, "mean_bond_length_angstrom": {"mean": 1.975, "standard_error": 0.008, "cells": 6}, "formation_energy_ev_per_atom": {"mean": -3.076, "standard_error": 0.008, "cells": 6}, "reuss_lower_bound_on_youngs_modulus_gpa": 90.613, "neighbours": {"Hf": {"O": {"number": 6.062, "median_distance_angstrom": 2.086}}, "O": {"Hf": {"number": 0.23, "median_distance_angstrom": 2.086}, "Ta": {"number": 2.092, "median_distance_angstrom": 1.963}}, "Ta": {"O": {"number": 5.66, "median_distance_angstrom": 1.963}}}, "spectrum": {"note": "Near and below the gap it includes the defect states that so fast a quench leaves.", "photon_energy_ev": [3.7, 4.2, 4.7, 5.2, 5.7, 6.2, 6.7, 7.2, 7.7], "epsilon_2": [0.0, 0.0, 0.058, 0.962, 3.036, 5.042, 5.763, 5.665, 5.137]}, "notes_on_the_results": {"remarks": ["Cell 1 gave no elastic constants. They came out unstable, which this method's noise can cause.", "HSE06's highest filled and lowest empty levels at Γ, which may be a defect's, lie 4.50, 4.52, 4.76, 4.36 eV apart in the cells. It puts the six levels on each side of the gap 1.06 eV further apart, on average, than r²SCAN does.", "Tauc's line is fitted to the cells' mean r²SCAN spectrum of independent electrons, raised by that much, where α is 30,000 to 200,000 cm⁻¹. α first reaches 10,000 cm⁻¹ at 4.80 eV and 100,000 cm⁻¹ at 5.25 eV.", "The cells' own indices are 2.124, 2.193, 2.070, 2.127, and those cells' mean density is 7.812 g/cm³."]}, "run_times": ["melt and quench on the learned potential PET-MAD-S 1.6 (with VASP's single points, to correct its pressure), 6 runs (97 to 100 atoms): 2,884 to 7,068 s each on 4 vCPUs (AMD EPYC, Intel Xeon).", "r²SCAN+rVV10 relaxation in VASP, 6 runs (97 to 100 atoms): 378 to 1,340 s each on 16 vCPUs (AMD EPYC).", "r²SCAN response to a field in VASP, 4 runs (97 to 100 atoms): 1,518 to 2,624 s each on 16 vCPUs (AMD EPYC).", "r²SCAN response to a field in VASP (again, by damped steps, as the Born charges had missed their sum rule) (100 atoms): 3,429 s on 16 vCPUs (AMD EPYC).", "r²SCAN+rVV10 force constants in VASP, 4 runs (97 to 100 atoms): 448 to 816 s each on 16 vCPUs (AMD EPYC).", "r²SCAN+rVV10 elastic constants in VASP, with no result: 831 s on 16 vCPUs (Intel Xeon).", "HSE06 levels in VASP, 4 runs (97 to 100 atoms): 226 to 358 s each on 16 vCPUs (AMD EPYC).", "r²SCAN optical spectrum in VASP, 4 runs (97 to 100 atoms): 769 to 919 s each on 16 vCPUs (AMD EPYC).", "r²SCAN+rVV10 elastic constants in VASP, 5 runs (97 to 100 atoms): 601 to 1,476 s each on 16 vCPUs (AMD EPYC)."]}